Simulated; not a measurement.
{"formula": "Al2MoO6", "space_group": "P4_2/mnm", "property": "shifts of the vibrations at Γ with pressure", "method": {"name": "harmonic modes at Γ, from force constants by perturbation theory in r²SCAN, in cells with 2% less and more volume, with the shape and atoms relaxed", "program": "The DFT code, with our own scripts for the modes and their slopes", "known_error": "In our tests on 14 insulators without moments, half of 62 measured slopes, all under 10 cm⁻¹ per GPa, were met within 0.4, and nine in ten within 1.1."}, "notes": ["A Grüneisen parameter is −d ln ν/d ln V, and a slope is that times the frequency over the bulk modulus, both at zero pressure and 0 K.", "In our tests, two codes' Grüneisen parameters differed by up to 0.15 for lines above 170 cm⁻¹, and mostly by up to 0.4 for those from 90 to 150, and none under 90 was compared. For a line near 90 cm⁻¹ that pressure softens fast, they were −5.9 and −4.4.", "Polar modes are taken at their transverse frequencies.", "The remaining notes are on the crystal's structure and ground state.", "The gap in r²SCAN is typically 20 to 30% too narrow, by our tests."], "structure": {"cell": {"a": 4.487, "c": 8.572}, "sites": [["Al", "4e", 0, 0, 0.336], ["Mo", "2a", 0, 0, 0], ["O", "4f", 0.305, 0.305, 0], ["O", "8j", 0.3019, 0.3019, 0.3338]], "relaxed_in": "r²SCAN", "starting_structure": "a calculated one from the Alexandria database"}, "values": {"highest_mode_slope_cm-1_per_GPa": 4.4, "highest_mode_gruneisen_parameter": 1.16, "least_gruneisen_parameter_of_modes_from_50_cm-1": -3.3, "modes": [{"frequency_cm-1": 87, "symmetry": "Eu", "allowed_in": "infrared", "gruneisen_parameter": 5.0, "slope_cm-1_per_GPa": 1.9, "kinetic_energy_and_motion": "Mo 70%, Al 24%"}, {"frequency_cm-1": 169, "symmetry": "B1g", "allowed_in": "Raman", "gruneisen_parameter": -3.3, "slope_cm-1_per_GPa": -2.4, "kinetic_energy_and_motion": "O 100%"}, {"frequency_cm-1": 235, "symmetry": "B1u", "allowed_in": "neither Raman nor infrared", "gruneisen_parameter": 0.55, "slope_cm-1_per_GPa": 0.6, "kinetic_energy_and_motion": "Mo 68%, Al 20%"}, {"frequency_cm-1": 250, "symmetry": "Eg", "allowed_in": "Raman", "gruneisen_parameter": 1.19, "slope_cm-1_per_GPa": 1.3, "kinetic_energy_and_motion": "Al 68%, O 32%"}, {"frequency_cm-1": 271, "symmetry": "A1u", "allowed_in": "neither Raman nor infrared", "gruneisen_parameter": -0.46, "slope_cm-1_per_GPa": -0.5, "kinetic_energy_and_motion": "O 100%"}, {"frequency_cm-1": 278, "symmetry": "A2g", "allowed_in": "neither Raman nor infrared", "gruneisen_parameter": -0.17, "slope_cm-1_per_GPa": -0.2, "kinetic_energy_and_motion": "O 100%"}, {"frequency_cm-1": 302, "symmetry": "Eu", "allowed_in": "infrared", "gruneisen_parameter": 0.67, "slope_cm-1_per_GPa": 0.9, "kinetic_energy_and_motion": "O 51%, Mo 47%"}, {"frequency_cm-1": 316, "symmetry": "Eg", "allowed_in": "Raman", "gruneisen_parameter": 2.08, "slope_cm-1_per_GPa": 2.8, "kinetic_energy_and_motion": "Al 73%, O 27%"}, {"frequency_cm-1": 317, "symmetry": "Eu", "allowed_in": "infrared", "gruneisen_parameter": 0.99, "slope_cm-1_per_GPa": 1.4, "kinetic_energy_and_motion": "O 87%"}, {"frequency_cm-1": 336, "symmetry": "B1u", "allowed_in": "neither Raman nor infrared", "gruneisen_parameter": 1.1, "slope_cm-1_per_GPa": 1.6, "kinetic_energy_and_motion": "Al 49%, O 38%"}, {"frequency_cm-1": 349, "symmetry": "A2u", "allowed_in": "infrared", "gruneisen_parameter": 1.64, "slope_cm-1_per_GPa": 2.5, "kinetic_energy_and_motion": "O 58%, Mo 40%; stretches Mo–O and Al–O"}, {"frequency_cm-1": 362, "symmetry": "Eu", "allowed_in": "infrared", "gruneisen_parameter": 2.93, "slope_cm-1_per_GPa": 4.6, "kinetic_energy_and_motion": "Al 54%, O 40%; stretches Al–O"}, {"frequency_cm-1": 377, "symmetry": "Eg", "allowed_in": "Raman", "gruneisen_parameter": 1.05, "slope_cm-1_per_GPa": 1.7, "kinetic_energy_and_motion": "O 78%, Al 22%"}, {"frequency_cm-1": 410, "symmetry": "Eu", "allowed_in": "infrared", "gruneisen_parameter": 1.29, "slope_cm-1_per_GPa": 2.3, "kinetic_energy_and_motion": "Al 53%, O 28%, Mo 19%"}, {"frequency_cm-1": 424, "symmetry": "B2u", "allowed_in": "neither Raman nor infrared", "gruneisen_parameter": 0.69, "slope_cm-1_per_GPa": 1.3, "kinetic_energy_and_motion": "O 100%"}, {"frequency_cm-1": 443, "symmetry": "A2u", "allowed_in": "infrared", "gruneisen_parameter": 1.11, "slope_cm-1_per_GPa": 2.1, "kinetic_energy_and_motion": "Al 57%, O 26%, Mo 17%"}, {"frequency_cm-1": 446, "symmetry": "B1g", "allowed_in": "Raman", "gruneisen_parameter": 0.37, "slope_cm-1_per_GPa": 0.7, "kinetic_energy_and_motion": "O 100%"}, {"frequency_cm-1": 450, "symmetry": "B2g", "allowed_in": "Raman", "gruneisen_parameter": 0.8, "slope_cm-1_per_GPa": 1.6, "kinetic_energy_and_motion": "Al 55%, O 45%"}, {"frequency_cm-1": 456, "symmetry": "Eg", "allowed_in": "Raman", "gruneisen_parameter": 2.46, "slope_cm-1_per_GPa": 4.8, "kinetic_energy_and_motion": "O 79%, Al 21%; stretches Al–O"}, {"frequency_cm-1": 462, "symmetry": "B1u", "allowed_in": "neither Raman nor infrared", "gruneisen_parameter": 2.39, "slope_cm-1_per_GPa": 4.8, "kinetic_energy_and_motion": "O 94%; stretches Al–O"}, {"frequency_cm-1": 463, "symmetry": "Eu", "allowed_in": "infrared", "gruneisen_parameter": 2.85, "slope_cm-1_per_GPa": 5.7, "kinetic_energy_and_motion": "O 80%, Al 16%; stretches Al–O"}, {"frequency_cm-1": 493, "symmetry": "A2g", "allowed_in": "neither Raman nor infrared", "gruneisen_parameter": 0.59, "slope_cm-1_per_GPa": 1.3, "kinetic_energy_and_motion": "O 100%"}, {"frequency_cm-1": 493, "symmetry": "A1g", "allowed_in": "Raman", "gruneisen_parameter": 1.14, "slope_cm-1_per_GPa": 2.4, "kinetic_energy_and_motion": "Al 95%; stretches Al–O"}, {"frequency_cm-1": 545, "symmetry": "A1g", "allowed_in": "Raman", "gruneisen_parameter": 1.66, "slope_cm-1_per_GPa": 3.9, "kinetic_energy_and_motion": "O 96%; stretches Al–O"}, {"frequency_cm-1": 548, "symmetry": "Eg", "allowed_in": "Raman", "gruneisen_parameter": 1.49, "slope_cm-1_per_GPa": 3.5, "kinetic_energy_and_motion": "O 87%; stretches Al–O"}, {"frequency_cm-1": 559, "symmetry": "Eu", "allowed_in": "infrared", "gruneisen_parameter": 2.11, "slope_cm-1_per_GPa": 5.1, "kinetic_energy_and_motion": "O 97%; stretches Mo–O and Al–O"}, {"frequency_cm-1": 576, "symmetry": "B1u", "allowed_in": "neither Raman nor infrared", "gruneisen_parameter": 1.34, "slope_cm-1_per_GPa": 3.3, "kinetic_energy_and_motion": "O 77%, Al 22%; stretches Al–O"}, {"frequency_cm-1": 577, "symmetry": "A2u", "allowed_in": "infrared", "gruneisen_parameter": 1.16, "slope_cm-1_per_GPa": 2.9, "kinetic_energy_and_motion": "O 81%, Al 18%; stretches Al–O"}, {"frequency_cm-1": 632, "symmetry": "Eu", "allowed_in": "infrared", "gruneisen_parameter": 0.91, "slope_cm-1_per_GPa": 2.5, "kinetic_energy_and_motion": "O 73%, Al 17%; stretches Mo–O"}, {"frequency_cm-1": 653, "symmetry": "Eg", "allowed_in": "Raman", "gruneisen_parameter": 1.29, "slope_cm-1_per_GPa": 3.6, "kinetic_energy_and_motion": "O 97%; stretches Mo–O"}, {"frequency_cm-1": 660, "symmetry": "B2g", "allowed_in": "Raman", "gruneisen_parameter": 1.83, "slope_cm-1_per_GPa": 5.2, "kinetic_energy_and_motion": "O 84%, Al 16%; stretches Al–O"}, {"frequency_cm-1": 686, "symmetry": "A2u", "allowed_in": "infrared", "gruneisen_parameter": 1.65, "slope_cm-1_per_GPa": 4.9, "kinetic_energy_and_motion": "O 96%; stretches Al–O and Mo–O"}, {"frequency_cm-1": 705, "symmetry": "A1g", "allowed_in": "Raman", "gruneisen_parameter": 1.4, "slope_cm-1_per_GPa": 4.3, "kinetic_energy_and_motion": "O 99%; stretches Mo–O"}, {"frequency_cm-1": 750, "symmetry": "B2g", "allowed_in": "Raman", "gruneisen_parameter": 1.04, "slope_cm-1_per_GPa": 3.4, "kinetic_energy_and_motion": "O 75%, Al 25%; stretches Mo–O and Al–O"}, {"frequency_cm-1": 817, "symmetry": "B1u", "allowed_in": "neither Raman nor infrared", "gruneisen_parameter": 0.87, "slope_cm-1_per_GPa": 3.1, "kinetic_energy_and_motion": "O 77%, Mo 16%; stretches Mo–O"}, {"frequency_cm-1": 854, "symmetry": "A1g", "allowed_in": "Raman", "gruneisen_parameter": 1.22, "slope_cm-1_per_GPa": 4.5, "kinetic_energy_and_motion": "O 100%; stretches Mo–O and Al–O"}, {"frequency_cm-1": 873, "symmetry": "B2g", "allowed_in": "Raman", "gruneisen_parameter": 1.16, "slope_cm-1_per_GPa": 4.4, "kinetic_energy_and_motion": "O 96%; stretches Mo–O and Al–O"}], "bulk_modulus_GPa": 232, "percent_change_of_axes_for_1_percent_of_volume": {"a": 0.38, "c": 0.24}}, "ground_state": {"method": "r²SCAN", "program": "dft", "energy_above_hull_meV_per_atom": 60, "magnetic_order": "none"}, "notes_on_the_results": {"notes": ["A separate calculation of its harmonic spectrum, by frozen waves, found no imaginary mode at its own wavevectors."]}, "run_times": {"this_property": ["r²SCAN relaxation in a fixed cell, 5 runs (18 atoms, 216 k-points): from 6 s (1 step) to 13 s (4 steps) on 16 vCPUs (AMD EPYC), summing to 49 s.", "r²SCAN DFPT Γ-point phonons with their ground state, 3 runs (18 atoms, 128 k-points): 33 to 45 s each on 16 vCPUs (Intel Xeon), summing to 1.9 min.", "Together these used 44 vCPU-minutes."]}}